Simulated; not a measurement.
{"formula": "MgTa2O6", "space_group": "P4_2/mnm", "property": "point defect", "of": {"defect": "interstitial O"}, "method": {"name": "HSE06 supercell at one k-point, with the atoms held where r²SCAN left them after a search in PBEsol, and corrected for its size", "program": "VASP 6.6.1, with our DFT code for the band gap and the permittivities, and pydefect 0.10.1 for the correction", "known_error": "This sort of defect wasn't checked systematically, but donors' levels deeper than 0.1 eV were 0.3 eV from measured ones on average, and anion vacancies' 0.5 eV."}, "notes": ["Charges from 0 to −2 were calculated, in a supercell of 90 atoms whose images lie 10.3 Å apart. There, at one mean-value k-point, away from Γ, VASP relaxed nine defect structures with PBEsol, and then, with r²SCAN, the best at each charge that the defect held. A relaxation stops, often at its first step in the second functional, once it is predicted to gain under 4 meV more in the first or 8 meV in the second, and that gain is counted. One that runs out of steps may have up to 50 meV left. The size correction (after Kumagai and Oba) uses a static permittivity of 31 to 32 by axis.", "VASP then ran HSE06 on three of the defect's structures and on the perfect cell, with the atoms held. Those are the states that were stable in r²SCAN or might become so, and the hybrid hasn't tested any other charge. The valence-band top is the perfect cell's highest level, moved by r²SCAN's step from its k-point to the true top, and the gap of 4.4 eV is HSE06's by our DFT code. These values leave out spin–orbit coupling, which hardly changes the ground state's gap.", "Only its likeliest places were calculated, so a lower one may have been missed. Only the nearest neighbours are listed, so longer bonds may be left out.", "In such a compound of Ta, HSE06's gap may be too wide as well as too narrow, and the levels' depths err with it.", "The remaining notes are on the crystal's structure and ground state.", "A real form can lie above another if it is made at high pressure or temperature. DFT can also misrank two forms, as r²SCAN puts rutile above anatase, and hcp Co above bcc.", "In a wide-gap oxide of Ti, V, Nb, Ta, Mo or W, the gap in r²SCAN is typically 0 to 15% below the measured edge of absorption, by our tests."], "caution": "Some of these results are doubtful; see the notes after them.", "structure": {"cell": {"a": 4.724, "c": 9.191}, "sites": [["Mg", "2a", 0, 0, 0], ["Ta", "4e", 0, 0, 0.3322], ["O", "4f", 0.3106, 0.3106, 0], ["O", "8j", 0.2977, 0.2977, 0.3244]], "relaxed_in": "r²SCAN", "starting_structure": "a measured one from the Crystallography Open Database"}, "values": {"host_band_gap_eV": 4.4, "stable_charges": [0, -2], "further_charges_may_be_stable": true, "transition_levels": [{"charges": "0/-2", "above_valence_band_eV": 2.59, "below_conduction_band_eV": 1.82}]}, "ground_state": {"method": "r²SCAN", "program": "our DFT code", "energy_above_hull_meV_per_atom": 6, "magnetic_order": "none"}, "notes_on_the_results": {"notes": ["As the Fermi level rises through the gap, the defect's charge goes from 0 to −2. (0/−2) lies 2.59 eV above the valence-band top and 1.82 eV below the conduction-band bottom. It takes more than one electron at once (negative U), and there the charge −1 lies 0.16 eV higher. No positive state was found to be stable in the gap.", "Counting from the valence-band top, the study from r²SCAN's energies, in the same gap, has (0/−1) at 2.55 eV; (−1/−2) at 2.57 eV.", "At a charge of −2, it has 1 Mg at 1.96 Å, 2 Ta at 1.96 Å and 4 O at 2.21 to 2.34 Å. At a charge of 0, it has 1 O at 1.50 Å, and one O atom has moved 0.7 Å away from it.", "At a charge of 0, HSE06 leaves a force of 1.4 eV/Å, net of any in the perfect cell, on an atom, so that state might gain up to some tenths of an eV by relaxing.", "No run was made at a positive charge, since the search stops where PBEsol shows no level of the defect's own for more holes, so such a state isn't ruled out.", "The remaining notes are on the crystal's structure and ground state.", "The crystal lies 6 meV per atom above another structure of this formula, one built by analogy with a form of CdTa₂O₆, in space group Pbcn."]}, "run_times": {"this_property": ["Our DFT code, r²SCAN single point (18 atoms, 75 k-points): 5 s on 4 vCPUs (Intel Xeon 6975P-C).", "Our DFT code, HSE06 single point with band energies (18 atoms, 32 k-points, bands at 1 k-point): 23 s on 16 vCPUs (AMD EPYC).", "Our DFT code, r²SCAN single point with band energies (18 atoms, 108 k-points, bands at 4 k-points): 11 s on 4 vCPUs (AMD EPYC).", "Our DFT code, r²SCAN DFPT Γ-point phonons, permittivity and Born charges with their ground state (18 atoms, 75 k-points, further k-points of its own for the field's response): 22 s on 16 vCPUs (AMD EPYC).", "pydefect, finite-size charge corrections, 8 runs: 2 to 3 s each on 4 vCPUs, summing to 22 s.", "Its runs, timed or not, include those on the perfect crystal, and the semilocal search for the defect's structures."]}}